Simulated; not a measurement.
{"formula": "Ag3PbCl2F6", "space_group": "C2/m", "property": "band gap", "method": {"name": "HSE06, without phonons or spin–orbit coupling", "program": "dft", "known_error": "In our tests HSE06 left no gap in two magnets that are measured to have one of about 1 eV or more."}, "notes": ["The calculation keeps the crystal's symmetry, so it could miss a gap that needs orbitals or charges to order, or atoms to pair.", "The remaining notes are on the crystal's structure and ground state.", "Without a U, r²SCAN can turn an insulating oxide or halide with moments into a metal.", "r²SCAN can give a metal moments that are too large, or that the real one lacks, and can choose the wrong order."], "caution": "The crystal's structure or ground state is in some doubt; see the notes after the results.", "values": {"band_gap_eV": 0.0, "sizes_of_the_largest_moments_within_atomic_spheres_μB": {"Ag": 0.34, "Cl": 0.12}}, "structure": {"cell": {"a": 12.932, "b": 6.834, "c": 4.765, "beta": 92.13}, "sites": [["Ag", "2a", 0, 0, 0], ["Ag", "4f", 0.25, 0.25, 0.5], ["Pb", "2d", 0, 0.5, 0.5], ["Cl", "4i", 0.1762, 0, 0.811], ["F", "4i", 0.3592, 0, 0.2733], ["F", "8j", 0.0665, 0.2772, 0.2642]], "relaxed_in": "r²SCAN", "starting_structure": "a calculated one from the Alexandria database"}, "ground_state": {"method": "r²SCAN", "program": "dft", "energy_above_hull_meV_per_atom": 23, "band_gap_eV": 0.0, "band_gap_with_spin_orbit_eV": 0.0, "magnetic_order": "antiferromagnetic", "kind_of_order_is_decided_in_this_method": false}, "notes_on_the_results": {"notes": ["The bands touch, cross or nearly do, so any gap is under 0.05 eV.", "The band edges aren't followed once the gap has closed, so how far the bands overlap or have crossed is unknown.", "The remaining notes are on the crystal's structure and ground state.", "The magnetic order is undecided, since the lowest states are too close to rank with confidence.", "The ground state's Fermi level lies about 0.4 eV below a gap of about 0.8 eV, with 2 holes between them for every 24 atoms."]}, "run_times": {"this_property": ["HSE06 single point with band energies (24 atoms, 36 k-points, bands at 6 k-points, spin-polarised): 68 s on 32 vCPUs (Intel Xeon).", "PBEsol+U single point (24 atoms, 12 k-points, spin-polarised): 24 s on 4 vCPUs (Intel Xeon).", "HSE06 single point (24 atoms, 36 k-points, spin-polarised): 40 s on 16 vCPUs (AMD EPYC).", "Together these used 49 vCPU-minutes."]}}